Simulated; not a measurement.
{"formula": "Sr3SiO", "space_group": "Pnma", "property": "core-level binding energy in X-ray photoemission", "of": {"line": "Sr 3d5/2"}, "method": {"name": "HSE06 without the valence electrons' spin–orbit coupling, with a core electron taken out of one atom in a supercell of 40 atoms, and the valence electrons relaxed (ΔSCF)", "program": "dft", "known_error": "In our tests without moments, this calculation in HSE06 put 15 measured lines of elements past Ti too low by 0.4 to 2.8 eV, so only differences between one element's crystals should be set against measurements."}, "notes": ["The hole leaves the supercell charged. The DFT code adds 0.18 eV for its periodic images, with the electrons' permittivity of 11.3 to 11.5 that it gives in r²SCAN.", "Counted from the valence band's top, an energy tells as much of that top as of the atom's charge, and a spectrum that is counted from the Fermi level would lie higher.", "The sites of Sr are numbered as the structure lists them, and a value without a site is the mean over its atoms.", "The energies are the calculation's own, with no measured line to set their scale. In the supercell, the DFT code's search for a lower state of the electrons was off. Satellites, vibrations and surfaces are left out."], "caution": "The crystal's structure or ground state is in some doubt; see the notes after the results.", "structure": {"cell": {"a": 7.099, "b": 10.044, "c": 7.103}, "sites": [["Sr", "4c", 0.0069, 0.25, 0.0559], ["Sr", "8d", 0.2235, 0.0289, 0.7233], ["Si", "4c", 0.4811, 0.25, -0.004], ["O", "4a", 0, 0, 0]], "relaxed_in": "r²SCAN+rVV10", "starting_structure": "a measured one from the Crystallography Open Database"}, "values": {"binding_energy_from_the_valence_band_top_eV": 132.29, "binding_energy_from_the_valence_band_top_by_site_eV": {"Sr1": 132.29, "Sr2": 132.3}, "counted_from": "the valence band's top"}, "ground_state": {"method": "r²SCAN+rVV10", "program": "dft", "energy_above_hull_meV_per_atom": 0, "magnetic_order": "none"}, "notes_on_the_results": {"notes": ["The same calculation in plain r²SCAN gives a mean of 133.79 eV. Part of that difference is the core's own, and alike in all of the element's crystals.", "The remaining notes are on the crystal's structure and ground state.", "In r²SCAN+rVV10, a gap as narrow as this crystal's is often half the real one, or less."]}, "run_times": {"this_property": ["HSE06 single point (20 atoms, 16 k-points): 73 s on 16 vCPUs (AMD EPYC).", "r²SCAN DFPT permittivity and Born charges with their ground state (20 atoms, 72 k-points, 1,440-point k-mesh for the field's response in a reduced basis): 15 min on 16 vCPUs (AMD EPYC).", "pydefect, image-charge correction: 2 s on 4 vCPUs (AMD EPYC).", "HSE06 ΔSCF core-level binding energy from a ground state and a spin-polarised core-hole run, 2 runs (40 atoms, 8 k-points): 15 to 27 min each on 32 vCPUs (AMD EPYC).", "r²SCAN+rVV10 single point (20 atoms, 16 k-points): 51 s on 4 vCPUs (Intel Xeon).", "r²SCAN single point (20 atoms, 16 k-points): 24 s on 4 vCPUs (Intel Xeon).", "r²SCAN ΔSCF core-level binding energy from a ground state and a spin-polarised core-hole run, 2 runs (40 atoms, 8 k-points): 50 to 55 s each on 16 vCPUs (AMD EPYC).", "Together these used 27 vCPU-hours."]}}